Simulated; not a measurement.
{"material": "NbS", "space_group": "P6_3/mmc (194)", "method": "Plane-wave PAW DFT in our DFT code, on a perfect, fully ordered crystal, which may really be disordered, or stable only at another pressure or temperature. The main method, r²SCAN, relaxed it at 0 K within its space group, and searched its primitive cell for a lower electronic or magnetic state. Its Fermi surface is in r²SCAN, PBEsol, LAK (the meta-GGA of Lebeda, Aschebrock and Kümmel), HSE06 and r²SCAN with spin–orbit coupling, all from that structure and any moments, with no further search. Spin–orbit coupling is left out unless it's named. The interpolated bands were cut into sheets at a row of energies, for a thermal mean at 295 K, and Chambers's formula was summed over the electrons' semiclassical orbits on them, without magnetic breakdown. Except in any section on phonons, the scattering isn't calculated. Every state is assumed to have either the same mean free path λ or the same relaxation time, whose size then cancels from the weak-field Hall coefficient. In r²SCAN with spin–orbit coupling the sheets are the program's coarser ones, since the run with the usual ones failed. The Hall tensors for assumed scattering in r²SCAN with spin–orbit coupling, at 295 K, and any bands' parts of them, come instead from further runs, in which our own code summed the weak-field limit of Chambers's formula over the sheets' triangles, with no orbits. Those sheets were cut at the usual accuracy, though in r²SCAN with spin–orbit coupling without the program's optional refinement.", "definitions": "The Hall tensor R is that of E = (R B) × J, and is negative for electrons. Its mean is a third of its trace. The Hall density is 1/|eR|, from that mean, and counts the carriers only for a single round pocket. ρλ is the resistivity times an equal path, and its mean is that of the mean conductivity. The Hall mobility is the size of the mean R over the mean resistivity, so in an anisotropic metal it mixes directions. It's left out where the anisotropy is extreme, or puts it above the mobility for every choice of axes. The ballistic conductance is per area of the named plane. x lies along a, y in the plane of a and b, and z at right angles to both.", "tests": "Our tests, as shares of a Hall tensor's largest component (or of 0.5e-10 m³/C, if that is more), for assumed scattering: in the main method, finer meshes and sheets moved about 4,000 metals' tensors at 0 K by a median 0.3%, about one in 100 by over 10%, and the worst by 56%. Our own sum over the triangles stands in for the orbits where the usual sheets failed, where ρλ differs over tenfold between directions, or where the tensors at 0 and 295 K lie very far apart. In PBEsol, VASP with BoltzTraP2 repeated 131 cells of up to 8 atoms within a median 2.5% for equal paths and 5% for equal times, though a tenth were over about 20% off, and the worst 73%. The finer settings moved the mean transverse magnetoresistance at 100 T nm by a median 0.3% of itself and up to 20%, where it's over 0.001%. HSE06's k-mesh is twice as coarse as the others', and neither it nor the phonons' meshes were tested.", "lab_check": "Our Hall coefficients missed their lab check, which was fixed beforehand for equal paths. In 15 nonmagnetic compounds at room temperature, two of them silicides and none an aluminide, the main method's differed from the measured ones by a median 59%, with one sign wrong, and 5 of 14 elements' signs were wrong too. For equal times the compounds' differed by 57%, with no sign wrong. With the phonons' own scattering they differed by 39%, with no sign wrong, in the 14 that gave a value. Most of the measurements are of films or were read off figures, and three doubtful ones were left out. Other studies of three of our worst misses, which we looked for only afterwards, differ from those used by up to tenfold and lie nearer to ours, so these figures may overstate our errors up to twofold.", "series": ["The Nb–S system: Hall coefficients"], "doubts": ["Some of these results are doubtful; see the notes after them."], "with_the_phonons'_scattering": {"method": "The linearised Boltzmann equation was solved at 295 K, at each functional's own 0 K lattice and without spin–orbit coupling, with harmonic phonons and their couplings from density-functional perturbation theory. It leaves out thermal expansion, anharmonicity, defects and all other scattering. The mean free path is ρλ over the resistivity, averaged over three axes.", "doubts": ["Some of these results are doubtful; see the notes after them."], "by_method": {"PBEsol": {"Hall_coefficient_1e-10_m3_C": {"field along a": -1.54, "field along c": -0.79, "mean": -1.29}, "resistivity_uohm_cm": {"along a": 34.6, "along c": 33.1, "mean": 34.1}, "mean_free_path_nm": 2.26, "Hall_mobility_cm2_V_s": 3.8, "cell_lengths_A": [3.255, 3.255, 6.598]}}, "no_result": {"r²SCAN": "Its harmonic phonons have imaginary modes, of up to 12i meV, beside which the scattering has no converged value.", "RPBE": "Its harmonic phonons have imaginary modes, of up to 6.2i meV, beside which the scattering has no converged value."}, "the_resistivity's_lab_check": "This method missed its lab check. At room temperature the main method differed from the measured phonon-limited resistivities of 10 compounds by a factor of 1.6 on average (7 too low). Studies of one compound can differ by 70%. It differed from 16 less certain values, most of which include defects' resistance, by a factor of 1.9 on average (15 too low).", "notes_on_the_results": {"doubts": ["In PBEsol the resistivity hadn't converged with the scattering's mesh."]}}, "Hall_coefficient_at_295_K_for_assumed_scattering_1e-10_m3_C": {"r²SCAN": {"equal_mean_free_paths": {"field along a": -1.95, "field along c": -0.239, "mean": -1.38}, "equal_relaxation_times": {"field along a": -2.68, "field along c": -1.31, "mean": -2.23}}, "PBEsol": {"equal_mean_free_paths": {"field along a": -1.69, "field along c": -0.368, "mean": -1.25}, "equal_relaxation_times": {"field along a": -2.62, "field along c": -1.46, "mean": -2.23}}, "LAK": {"equal_mean_free_paths": {"field along a": -1.91, "field along c": -0.229, "mean": -1.35}, "equal_relaxation_times": {"field along a": -2.53, "field along c": -1.08, "mean": -2.05}}, "HSE06": {"equal_mean_free_paths": {"field along a": -2.17, "field along c": -0.211, "mean": -1.52}, "equal_relaxation_times": {"field along a": -2.65, "field along c": -0.849, "mean": -2.05}}, "r²SCAN with spin–orbit coupling": {"equal_mean_free_paths": {"field along a": -1.95, "field along c": -0.372, "mean": -1.42}, "equal_relaxation_times": {"field along a": -2.65, "field along c": -1.41, "mean": -2.24}}}, "its_mean_for_equal_paths": {"sign": "All 5 methods with a value have it negative, though they share that assumption.", "range_across_methods_1e-10_m3_C": 0.27, "as_percent_of_their_mean_size": 20.0}, "from_that_mean": {"r²SCAN": {"sign": "as of electrons", "Hall_density_1e22_per_cm3": 4.53, "Hall_density_per_atom": 0.706, "Hall_mobility_for_each_nm_of_path_cm2_V_s": 1.74}, "PBEsol": {"sign": "as of electrons", "Hall_density_1e22_per_cm3": 5.01, "Hall_density_per_atom": 0.782, "Hall_mobility_for_each_nm_of_path_cm2_V_s": 1.57}, "LAK": {"sign": "as of electrons", "Hall_density_1e22_per_cm3": 4.63, "Hall_density_per_atom": 0.723, "Hall_mobility_for_each_nm_of_path_cm2_V_s": 1.73}, "HSE06": {"sign": "as of electrons", "Hall_density_1e22_per_cm3": 4.11, "Hall_density_per_atom": 0.642, "Hall_mobility_for_each_nm_of_path_cm2_V_s": 1.92}, "r²SCAN with spin–orbit coupling": {"sign": "as of electrons", "Hall_density_1e22_per_cm3": 4.39, "Hall_density_per_atom": 0.686, "Hall_mobility_for_each_nm_of_path_cm2_V_s": 1.78}}, "by_band_in_r²SCAN_for_equal_paths": {"about": "The bands near the Fermi level, upwards in energy, but for those with next to no part. Two that a screw axis sticks together on a face of the zone count as one.", "bands": [{"percent_of_the_conductivity": 81.6, "part_of_the_mean_Hall_coefficient_1e-10_m3_C": -0.845}, {"percent_of_the_conductivity": 18.4, "part_of_the_mean_Hall_coefficient_1e-10_m3_C": -0.534}]}, "magnetoresistance": {"about": "The rise of the resistivity in a field, in % and to no finer than 0.001, for equal paths. It depends only on the field times the path. A mean is over fields and currents along x, y and z. These values have no lab check.", "transverse_mean": {"r²SCAN": {"100 T nm": 1.3, "1000 T nm": 30.0}, "PBEsol": {"100 T nm": 1.3, "1000 T nm": 31.0}, "LAK": {"100 T nm": 1.4, "1000 T nm": 30.0}, "HSE06": {"100 T nm": 1.3, "1000 T nm": 29.0}, "r²SCAN with spin–orbit coupling": {"100 T nm": 1.5, "1000 T nm": 37.0}}, "longitudinal_mean": {"r²SCAN": {"100 T nm": 0.5, "1000 T nm": 13.0}, "PBEsol": {"100 T nm": 0.52, "1000 T nm": 13.0}, "LAK": {"100 T nm": 0.47, "1000 T nm": 13.0}, "HSE06": {"100 T nm": 0.43, "1000 T nm": 13.0}, "r²SCAN with spin–orbit coupling": {"100 T nm": 0.45, "1000 T nm": 12.0}}, "in_r²SCAN_at_100_T_nm": {"field along x": {"current along x": 0.51, "current along y": 0.84, "current along z": 1.7}, "field along y": {"current along x": 0.85, "current along y": 0.5, "current along z": 1.7}, "field along z": {"current along x": 1.3, "current along y": 1.3, "current along z": 0.48}}}, "Fermi_surface": {"r²SCAN": {"rho_lambda_1e-16_ohm_m2": {"along a": 7.63, "along c": 8.54, "mean": 7.91}, "mean_speed_1e5_m_s": 6.48, "ballistic_conductance_1e15_S_m2": {"(0001)": 0.908, "(10-10)": 0.971, "(11-20)": 0.969, "(10-11)": 0.964}}, "PBEsol": {"rho_lambda_1e-16_ohm_m2": {"along a": 7.82, "along c": 8.16, "mean": 7.93}, "mean_speed_1e5_m_s": 6.14, "ballistic_conductance_1e15_S_m2": {"(0001)": 0.94, "(10-10)": 0.956, "(11-20)": 0.949, "(10-11)": 0.956}}, "LAK": {"rho_lambda_1e-16_ohm_m2": {"along a": 7.44, "along c": 8.67, "mean": 7.81}, "mean_speed_1e5_m_s": 6.72, "ballistic_conductance_1e15_S_m2": {"(0001)": 0.898, "(10-10)": 0.99, "(11-20)": 0.991, "(10-11)": 0.981}}, "HSE06": {"rho_lambda_1e-16_ohm_m2": {"along a": 7.33, "along c": 9.32, "mean": 7.89}, "mean_speed_1e5_m_s": 7.89, "ballistic_conductance_1e15_S_m2": {"(0001)": 0.856, "(10-10)": 0.995, "(11-20)": 0.999, "(10-11)": 0.977}}, "r²SCAN with spin–orbit coupling": {"rho_lambda_1e-16_ohm_m2": {"along a": 7.66, "along c": 8.68, "mean": 7.98}, "mean_speed_1e5_m_s": 6.41, "ballistic_conductance_1e15_S_m2": {"(0001)": 0.893, "(10-10)": 0.965, "(11-20)": 0.964, "(10-11)": 0.958}}}, "at_0_K": {"Hall_coefficient_1e-10_m3_C": {"r²SCAN": {"equal_mean_free_paths": {"field along a": -2.16, "field along c": -0.38, "mean": -1.57}, "equal_relaxation_times": {"field along a": -2.77, "field along c": -1.35, "mean": -2.29}}}, "largest_change_of_a_component_with_finer_meshes_and_sheets_in_r²SCAN": {"equal_mean_free_paths": {"1e-10_m3_C": 0.003, "percent_of_the_largest_component": 0.1}, "equal_relaxation_times": {"1e-10_m3_C": 0.002, "percent_of_the_largest_component": 0.1}}}, "copper_calculated_likewise": {"Hall_coefficient_at_295_K_1e-10_m3_C": {"with_the_phonons'_scattering": {"r²SCAN": -0.399, "PBEsol": -0.389, "RPBE": -0.477}, "equal_mean_free_paths": {"r²SCAN": -0.357, "PBEsol": -0.358, "LAK": -0.35, "HSE06": -0.375}, "equal_relaxation_times": {"r²SCAN": -0.452, "PBEsol": -0.453, "LAK": -0.444, "HSE06": -0.472}}, "transverse_magnetoresistance_at_100_T_nm_percent": {"r²SCAN": 0.027, "PBEsol": 0.027, "LAK": 0.027, "HSE06": 0.028}}, "structure_in_r²SCAN": {"conventional_cell": {"lengths_A": [3.298, 3.298, 6.629], "angles_deg": [90.0, 90.0, 120.0]}, "primitive_vectors_A": [[3.298, 0.0, 0.0], [-1.649, 2.8562, 0.0], [0.0, 0.0, 6.629]], "fractional_sites": [["Nb", 0.0, 0.0, 0.0], ["Nb", 0.0, 0.0, 0.5], ["S", 0.3333, 0.6667, 0.25], ["S", 0.6667, 0.3333, 0.75]]}, "notes_on_the_results": {"doubts": ["In HSE06 the program warned of a possible lower state, with a gap or unpaired spins, though true metals can get that warning too. None was searched for.", "Its lattice has imaginary harmonic phonons at 295 K in r²SCAN and RPBE, of up to 12i meV. Whether the real crystal keeps this structure wasn't calculated. In r²SCAN the program warned that its phonons hadn't converged with their meshes."]}, "run_times": ["r²SCAN relaxation of the crystal, with a search for lower electronic states, in our DFT code (4 atoms): 47 s on 32 vCPUs (Intel Xeon).", "r²SCAN Fermi sheets at 295 K, with their orbits in a magnetic field, in our DFT code (4 atoms): 107 s on 16 vCPUs (AMD EPYC 9R45).", "r²SCAN Fermi sheets at 0 K, with their orbits in a magnetic field, in our DFT code, 2 runs (4 atoms): 34 to 66 s each on 16 vCPUs (AMD EPYC 9755).", "PBEsol Fermi sheets at 295 K, with their orbits in a magnetic field, in our DFT code (4 atoms): 229 s on 16 vCPUs (AMD EPYC 9755).", "LAK Fermi sheets at 295 K, with their orbits in a magnetic field, in our DFT code (4 atoms): 164 s on 16 vCPUs (AMD EPYC 9755).", "HSE06 Fermi sheets at 295 K, with their orbits in a magnetic field, in our DFT code (4 atoms): 152 s on 16 vCPUs (AMD EPYC 9755).", "r²SCAN with spin–orbit coupling Fermi sheets at 295 K, with their orbits in a magnetic field, in our DFT code, in which at least one calculation stopped for want of memory: 55 s on 16 vCPUs (AMD EPYC 9755).", "r²SCAN with spin–orbit coupling Fermi sheets at 295 K, with their orbits in a magnetic field, in our DFT code (4 atoms): 18 s on 16 vCPUs (AMD EPYC 9R45).", "r²SCAN phonons and their Hall coefficient, in our DFT code (4 atoms): 912 s on 32 vCPUs (Intel Xeon).", "PBEsol relaxation of the crystal, with a search for lower electronic states, in our DFT code (4 atoms): 25 s on 32 vCPUs (Intel Xeon).", "PBEsol phonons and their Hall coefficient, in our DFT code (4 atoms): 401 s on 32 vCPUs (Intel Xeon).", "RPBE relaxation of the crystal, with a search for lower electronic states, in our DFT code (4 atoms): 37 s on 32 vCPUs (Intel Xeon).", "RPBE phonons and their Hall coefficient, in our DFT code (4 atoms): 337 s on 32 vCPUs (Intel Xeon).", "r²SCAN with spin–orbit coupling Fermi sheets at 295 K, for the sum over their triangles, in our DFT code (4 atoms): 56 s on 16 vCPUs (AMD EPYC)."]}